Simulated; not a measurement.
{"formula": "V6FeAl", "space_group": "Pm-3", "property": "optical response and colour of a metal", "method": {"name": "r²SCAN", "program": "dft", "known_error": "In our tests on 21 metals, its reflectance near 633 nm missed the measured one by 4 percentage points in the median, but by 19 to 28 in copper, TiN and AuAl₂, and in an earlier test by 38 in VN."}, "notes": ["The spectrum is that of independent particles, without local fields or spin–orbit coupling. The free electrons' damping isn't calculated, but taken as 0.1 eV. The transitions between bands are smeared by 0.1 eV, and their lifetimes, which would smooth peaks and dips, are left out.", "A reflectance is a flat surface's at normal incidence, and the colour is that of its mirror reflection in daylight. They and ε are means over polarisations. The film is free-standing and has that mean ε, and the sunlight is AM1.5G. The sphere is far smaller than the wavelength, and a value for a range is a mean over photon energy.", "These are the figures of the magnetic order that is given, and can change much with that order. The plasma energy and colour can be far off if the moments are false.", "The lowest plasmon is taken as the first energy at which ε₁ rises through zero with an ε₂ under 2, or under 5 if that zero is sharp. The strongest peak of energy loss can lie far higher. Over 8 eV ε₁ often grazes zero, so the plasmon can be many eV wide, and another zero could have counted. Its energy hasn't been tested against measurement.", "The remaining notes are on the crystal's structure and ground state.", "r²SCAN puts the magnetic metals Cr, Fe and Co too low in energy beside many of their compounds, so one that has been made can seem unstable, most of all where that element is among its competing phases.", "r²SCAN can give a metal moments that are too large, or that the real one lacks, and can choose the wrong order."], "values": {"unscreened_plasma_energy_of_free_electrons_eV": 2.88, "lowest_plasmon_eV": 20.16, "interband_onset_eV": null, "reflectance_percent": {"450 nm": 59, "550 nm": 64, "633 nm": 66, "650 nm": 67}, "permittivity_at_633_nm": {"ε1": -9.3, "ε2": 31}, "interband_ε2": {"0.5 eV": 110, "0.75 eV": 91, "1 eV": 71, "1.25 eV": 59, "1.5 eV": 46, "2 eV": 30, "3 eV": 19, "5 eV": 10}, "plasmonic_quality_−ε1/ε2_at_633_nm": 0.3, "colour_CIELAB": {"L*": 84, "a*": 1, "b*": 4, "C*": 4}, "sunlight_absorbed_by_an_opaque_piece_percent": 33, "daylight_through_a_10_nm_film_percent": 16, "absorption_of_a_small_sphere_in_water_um2_per_um3": {"400 to 700 nm": 11, "700 to 1350 nm": 2.8}, "mean_interband_ε2_from_800_to_2500_nm": 73}, "structure": {"cell": {"a": 4.71}, "sites": [["V", "6f", 0.2426, 0, 0.5], ["Fe", "1a", 0, 0, 0], ["Al", "1b", 0.5, 0.5, 0.5]], "relaxed_in": "r²SCAN", "starting_structure": "a calculated one from the Open Quantum Materials Database"}, "ground_state": {"method": "r²SCAN", "program": "dft", "energy_above_hull_meV_per_atom": 49, "magnetic_order": "ferrimagnetic"}, "notes_on_the_results": {"notes": ["The mean ε₁ first rises through zero at 0.24 eV, but with an ε₂ of 198 that is too damped to count as a plasmon. The lowest zero that is sharp, or has little loss, is the plasmon at 20.16 eV.", "The mean ε₂ of the transitions between bands is already over 1 at 0.3 eV, the lowest energy that is looked at, so no onset is given. A clear window, in which it stays under 1 just above the plasmon, is looked for only where the plasmon lies under 5 eV.", "The absorption of a small sphere of it in water has no strong, clear peak between 0.5 and 5 eV, but rises to 42 μm² per μm³ by 5 eV. The sphere's plasmon needs ε₁ near −3.5 and a small ε₂."]}, "run_times": {"this_property": ["r²SCAN single point with independent-particle optics (8 atoms, 864 k-points, 69 empty bands, k·p interpolation between the k-points, spin-polarised): 17 min on 4 vCPUs (AMD EPYC)."]}}